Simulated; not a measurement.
{"formula": "YPO4", "space_group": "I4_1/amd", "property": "electronic permittivity and Born charges", "method": {"name": "HSE06 perturbation theory, with the ions held, on the structure from r²SCAN", "program": "dft", "known_error": "In our tests of HSE06 on 19 crystals without moments, the electronic permittivity was typically 2% from the measured one, and at worst 35% too low."}, "notes": ["The indices and the reflectance, at normal incidence, hold well below the gap and above the vibrations, and the polarisability is by Clausius and Mossotti's relation. A single permittivity is a mean over directions, and the single index and the reflectance follow from the mean electronic permittivity. The principal indices are listed lowest first, and the birefringence is their spread.", "Tensors have x along a and y in the plane of a and b, and a Born tensor is that of the atom at its site's listed position, with a row for each direction of the field.", "The structure's stability wasn't tested in HSE06.", "The remaining notes are on the crystal's structure and ground state.", "The gap in r²SCAN is typically 20 to 30% too narrow, by our tests."], "caution": "The crystal's structure or ground state is in some doubt; see the notes after the results.", "values": {"electronic_permittivity": 3.01, "refractive_index": 1.74, "principal_refractive_indices": [1.703, 1.703, 1.8], "birefringence": 0.097, "reflectance_below_the_gap": 0.072, "electronic_polarisability_Å3_per_formula_unit": 6.88, "electronic_permittivity_tensor": [[2.9, 0, 0], [0, 2.9, 0], [0, 0, 3.24]], "born_charges_e": [{"site": "Y", "mean": 3.9, "tensor": [[3.77, 0, 0], [0, 3.77, 0], [0, 0, 4.17]]}, {"site": "P", "mean": 3.71, "tensor": [[3.39, 0, 0], [0, 3.39, 0], [0, 0, 4.35]]}, {"site": "O", "mean": -1.9, "tensor": [[-1.05, 0, 0], [0, -2.53, -0.54], [0, -0.49, -2.13]]}]}, "measured": ["Measured: refractive index 1.72.", "Measured: size of the birefringence 0.095 (xenotime, at 589 nm).", "Measured: size of the birefringence 0.096 (xenotime)."], "structure": {"origin_choice": 2, "cell": {"a": 6.904, "c": 6.025}, "sites": [["Y", "4a", 0, 0.75, 0.125], ["P", "4b", 0, 0.25, 0.375], ["O", "16h", 0, 0.0754, 0.2157]], "relaxed_in": "r²SCAN", "starting_structure": "a measured one from the Crystallography Open Database"}, "ground_state": {"method": "r²SCAN", "program": "dft", "energy_above_hull_meV_per_atom": 0, "magnetic_order": "none"}, "notes_on_the_results": {"notes": ["The remaining notes are on the crystal's structure and ground state.", "Learned potentials relaxed some other structures of this formula and put them higher, and DFT didn't calculate them, so one may still be lower."]}, "run_times": {"this_property": ["HSE06 single point (12 atoms, 3×3×3 k-mesh): 10 s on 16 vCPUs (Intel Xeon).", "HSE06 DFPT permittivity and Born charges with their ground state (12 atoms, 3×3×3 k-mesh, 4×4×4 k-mesh for the field's response in a reduced basis, 3×3×3 k-mesh for the exact exchange in that response): 6.6 min on 16 vCPUs (AMD EPYC).", "Together these used 1.8 vCPU-hours."]}}